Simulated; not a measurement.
{"formula": "Cu2ScGaO4", "space_group": "P-3m1", "property": "point defect", "of": {"defect": "O vacancy", "site": ["O", "2d", "1/3", "2/3", 0.4154]}, "method": {"name": "DD-RSH-CAM supercell at one k-point, with the atoms held where r²SCAN left them after a search in PBEsol, and corrected for its size", "program": "VASP 6.6.1, with our DFT code for the band gap and the permittivities, and pydefect 0.10.1 for the correction", "known_error": "Seven anion vacancies' levels were 0.2 eV from measured ones on average."}, "notes": ["The remaining notes are on the crystal's structure and ground state.", "r²SCAN binds monovalent Cu in oxides too weakly against divalent Cu and the metal, by about 0.1 eV for each Cu atom in our test against measurement. So it makes Cu₂O unstable against CuO and Cu, though the real one is stable.", "r²SCAN puts Cu's and Ag's filled d levels too high, so such a compound's gap is typically 0.8 to 1.5 eV too narrow, and can close."], "caution": "Some of these results are doubtful; see the notes after them.", "values": {"host_band_gap_eV": 3.27, "stable_charges": [2, 1, 0], "further_charges_may_be_stable": true, "transition_levels": [{"charges": "+2/+1", "above_valence_band_eV": 0.75, "below_conduction_band_eV": 2.51}, {"charges": "+1/0", "above_valence_band_eV": 1.46, "below_conduction_band_eV": 1.81}]}, "structure": {"cell": {"a": 3.092, "c": 11.411}, "sites": [["Cu", "2d", "1/3", "2/3", 0.2538], ["Sc", "1a", 0, 0, 0], ["Ga", "1b", 0, 0, 0.5], ["O", "2d", "1/3", "2/3", 0.0937], ["O", "2d", "1/3", "2/3", 0.4154]], "relaxed_in": "r²SCAN", "starting_structure": "a calculated one from the Open Quantum Materials Database"}, "ground_state": {"method": "r²SCAN", "program": "our DFT code", "energy_above_hull_meV_per_atom": 38, "magnetic_order": "none"}, "notes_on_the_results": {"notes": ["Charges from +2 to 0 were calculated, in a supercell of 96 atoms whose images lie 10.7 Å apart. There, at one mean-value k-point, away from Γ, VASP relaxed eight defect structures with PBEsol, and then, with r²SCAN, the best at each charge that the defect held. A relaxation stops, often at its first step in the second functional, once it is predicted to gain under 4 meV more in the first or 8 meV in the second, and that gain is counted. One that runs out of steps may have up to 50 meV left. The size correction (after Kumagai and Oba) uses a static permittivity of 7.4 to 13.1 by axis. Of two sites it is on the one that is lowest at a charge of +2, by 0.37 eV in PBEsol. Its other charges were started only there, and on another site its levels may differ.", "VASP then ran DD-RSH-CAM on three of the defect's structures and on the perfect cell, with the atoms held. Those are the states that were stable in r²SCAN or might become so, and the hybrid hasn't tested any other charge. The valence-band top is the perfect cell's highest level, moved by r²SCAN's step from its k-point to the true top, and the gap of 3.3 eV is DD-RSH-CAM's by our DFT code. DD-RSH-CAM's share of exact exchange falls from 100% at short range to 18% at long range, which is the inverse of the crystal's electronic permittivity, and is half way between at 0.3 Å. In our tests DD-RSH-CAM gives Cu₂O its measured gap, but makes those of CuCl, CuBr and CuI 0.5 to 0.8 eV too wide.", "As the Fermi level rises through the gap, the defect's charge goes from +2 to +1, then 0. (+2/+1) lies 0.75 eV above the valence-band top and 2.51 eV below the conduction-band bottom. (+1/0) lies 1.46 eV above the valence-band top and 1.81 eV below the conduction-band bottom. No negative state was found to be stable in the gap.", "Counting from the valence-band top, the study from r²SCAN's energies, in HSE06's gap of 2.5 eV, has (+2/+1) at 0.48 eV; (+1/0) at 0.76 eV. That puts (+2/+1) 2.04 eV and (+1/0) 1.76 eV below HSE06's conduction-band bottom.", "At a charge of +2, its nearest Cu (at first 1.84 Å away) moves about 0.05 Å outwards, and its 3 nearest Ga (at first 2.03 Å away) move about 0.2 Å outwards. At a charge of +1, with one unpaired electron and 50% of the atoms' spin on six Cu, its nearest Cu (at first 1.84 Å away) moves about 0.15 Å inwards, and its 3 nearest Ga (at first 2.03 Å away) move about 0.1 Å outwards. At a charge of 0, its nearest Cu (at first 1.84 Å away) moves about 0.4 Å inwards, and its 3 nearest Ga (at first 2.03 Å away) move about 0.05 Å inwards.", "No run was made at a negative charge, since the search stops where PBEsol shows no level of the defect's own for more electrons, so such a state isn't ruled out."]}, "run_times": {"this_property": ["Our DFT code, r²SCAN DFPT permittivity and Born charges with their ground state (8 atoms, 225 k-points, further k-points of its own for the field's response): 8 s on 16 vCPUs (AMD EPYC).", "Our DFT code, RPA@r²SCAN dielectric matrix at one q-point with its ground state (8 atoms, 9 k-points, 848 empty bands, 150 eV screening cutoff): 19 s on 4 vCPUs (Intel Xeon).", "Our DFT code, DD-RSH-CAM single point (8 atoms, 225 k-points): 43 s on 16 vCPUs (Intel Xeon).", "Our DFT code, DD-RSH-CAM's screened stand-in single point with band energies (8 atoms, 225 k-points, bands at 3 k-points): 63 s on 16 vCPUs (Intel Xeon).", "Our DFT code, r²SCAN single point (8 atoms, 144 k-points): 5 s on 4 vCPUs (AMD EPYC).", "Our DFT code, HSE06 single point with band energies (8 atoms, 225 k-points, bands at 3 k-points): 69 s on 16 vCPUs (AMD EPYC).", "Our DFT code, r²SCAN single point with band energies (8 atoms, 225 k-points, bands at 4 k-points): 9 s on 4 vCPUs (AMD EPYC).", "Our DFT code, r²SCAN DFPT Γ-point phonons, permittivity and Born charges with their ground state (8 atoms, 225 k-points, further k-points of its own for the field's response): 17 s on 16 vCPUs (AMD EPYC).", "pydefect, finite-size charge corrections, 9 runs: 2 to 3 s each on 4 vCPUs, summing to 23 s.", "Its runs, timed or not, include those on the perfect crystal, and the semilocal search for the defect's structures."]}}